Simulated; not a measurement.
{"formula": "Y2WO6", "space_group": "P2_12_12_1", "property": "Pockels effect", "method": {"name": "r²SCAN perturbation theory for χ⁽²⁾, the Raman tensors, the Born charges and the vibrations at Γ, in a clamped cell at 0 K and at low optical frequency", "program": "The DFT code, with our own scripts for combining those by Veithen, Gonze and Ghosez's formula", "known_error": "In our tests on ten bulk crystals with gaps over 1.5 eV in r²SCAN, a main entry was typically 16% from the measured one and 0.6 to 1.3 times it, but three or four times off against films of AlN and GaN, and other entries were rougher."}, "notes": ["r is in Voigt's notation, with x, y and z along a, b and c. Symmetry gives the entries that aren't listed, and all change sign in the inverted crystal.", "Each largest value is over all polarisations of the light and directions of the field. The field's sense, which isn't given, is the one that makes r positive, and its parts' signs follow that.", "A field E changes the refractive index n by −n³rE/2.", "The values leave out spin–orbit coupling.", "The remaining notes are on the crystal's structure and ground state.", "A real form can lie above another if it is made at high pressure or temperature. DFT can also misrank two forms, as r²SCAN puts rutile above anatase, and hcp Co above bcc.", "In a wide-gap oxide of Ti, V, Nb, Ta, Mo or W, the gap in r²SCAN is typically 0 to 15% below the measured edge of absorption, by our tests."], "values": {"largest_r_pm_per_V": 3.52, "largest_n3r_pm_per_V": 31.2, "largest_n3r_over_the_permittivity_along_the_field_pm_per_V": 1.19, "of_the_largest_r": {"light_polarised": "at θ = 90° from z and φ = 45° from x", "field": "along c", "electrons_part_pm_per_V": 0.13, "ions_part_pm_per_V": 3.39, "clamped_permittivity_along_the_field": 26.1, "vibrations_that_give_most": [{"frequency_cm-1": 56, "part_pm_per_V": 1.56, "kinetic_energy": "62% on Y, 20% on W and 18% on O"}, {"frequency_cm-1": 82, "part_pm_per_V": 0.62, "kinetic_energy": "41% on Y, 30% on W and 29% on O"}]}, "r_pm_per_V": {"r63": 3.52, "r41": 2.55, "r52": 0.88}, "electrons_parts_pm_per_V": {"r63": 0.13, "r41": 0.13, "r52": 0.13}, "ions_parts_pm_per_V": {"r63": 3.39, "r41": 2.42, "r52": 0.75}, "refractive_indices_for_light_polarised": {"along a": 2.068, "along b": 2.07, "along c": 2.068}}, "structure": {"cell": {"a": 5.231, "b": 8.58, "c": 20.807}, "sites": [["Y", "4a", 0.0083, 0.2478, 0.3006], ["Y", "4a", 0.0397, 0.7447, 0.932], ["Y", "4a", 0.0426, 0.0859, 0.0652], ["Y", "4a", 0.0886, 0.1041, 0.8347], ["W", "4a", 0.0142, 0.4773, 0.811], ["W", "4a", 0.0674, 0.4812, 0.0569], ["O", "4a", 0.1228, 0.8266, 0.6331], ["O", "4a", 0.1025, 0.8171, 0.4014], ["O", "4a", 0.179, 0.6218, 0.753], ["O", "4a", 0.1786, 0.1092, 0.3804], ["O", "4a", 0.1851, 0.0456, 0.502], ["O", "4a", 0.2074, 0.4517, 0.6212], ["O", "4a", 0.2139, 0.3793, 0.5025], ["O", "4a", 0.2081, 0.1263, 0.6407], ["O", "4a", 0.2262, 0.3181, 0.7784], ["O", "4a", 0.2407, 0.3249, 0.016], ["O", "4a", 0.2279, 0.4455, 0.3711], ["O", "4a", 0.2456, 0.0283, 0.2503]], "relaxed_in": "r²SCAN", "starting_structure": "a measured one from the Crystallography Open Database"}, "ground_state": {"method": "r²SCAN", "program": "dft", "energy_above_hull_meV_per_atom": 25, "magnetic_order": "none"}, "notes_on_the_results": {"notes": ["The electrons' response keeps r²SCAN's own gap, which is about 3.7 eV on its k-mesh, though a mesh can miss the band edges. The cell is clamped, as above its acoustic resonances, so the part that a piezoelectric strain adds is left out.", "The product n³r is largest for about the same light and field as r.", "The ratio of n³r to the clamped permittivity along the field is largest for about the same light and field as r.", "The remaining notes are on the crystal's structure and ground state.", "The crystal lies 25 meV per atom above another structure of this formula, one from the Materials Project in space group P2/c."]}, "run_times": {"this_property": ["r²SCAN DFPT Raman tensors and χ⁽²⁾ with their ground state (72 atoms, 6 k-points, 12-point k-mesh for the density and further k-points of its own for the field's response): 6.2 min on 16 vCPUs (AMD EPYC).", "r²SCAN DFPT Γ-point phonons, permittivity and Born charges with their ground state (72 atoms, 12 k-points, further k-points of its own for the field's response): 19 min on 16 vCPUs (AMD EPYC).", "Together these used 6.7 vCPU-hours."]}}